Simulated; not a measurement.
{"formula": "Rb2PuO2Cl4", "space_group": "C2/m", "property": "band gap", "method": {"name": "HSE06, without phonons or spin–orbit coupling", "program": "dft", "known_error": "We have no test on such magnets, and in our tests on four magnetic dioxides of actinides HSE06 missed the measured gap by 0.3 eV on average."}, "notes": ["Whether the gap is direct is judged in the zone of the magnetic cell, which is twice as large as the crystal's primitive cell and folds its bands.", "Spin–orbit coupling, which is left out, splits a partly filled f shell, and may change this gap markedly.", "The remaining notes are on the crystal's structure and ground state.", "A partly filled 5f shell has several states in r²SCAN, and a calculation can end in one that is up to 0.1 eV per atom above the lowest, with another gap and another ranking of the magnetic orders.", "r²SCAN puts the filled 5f levels of plutonium too high and the empty ones too low, so the real gap may be much wider than r²SCAN's, as it was by 1.5 to 2 eV in our tests of three dioxides.", "r²SCAN+rVV10 can choose the wrong magnetic order, or give one to a crystal that really has none."], "caution": "The crystal's structure or ground state is in some doubt; see the notes after the results.", "structure": {"cell": {"a": 11.221, "b": 7.511, "c": 5.533, "beta": 98.17}, "sites": [["Rb", "4i", 0.3407, 0, 0.695], ["Pu", "2a", 0, 0, 0], ["O", "4i", 0.1174, 0, 0.2428], ["Cl", "8j", 0.1079, 0.2582, 0.7826]], "relaxed_in": "r²SCAN+rVV10", "starting_structure": "a measured one from the Crystallography Open Database"}, "values": {"band_gap_eV": 2.75, "gap_type": "indirect", "least_direct_gap_eV": 2.84, "band_gap_with_spin_orbit_eV": null}, "ground_state": {"method": "r²SCAN+rVV10", "program": "dft", "energy_above_hull_meV_per_atom": 0, "band_gap_eV": 1.28, "band_gap_with_spin_orbit_eV": 1.27, "magnetic_order": "antiferromagnetic"}, "notes_on_the_results": {"notes": ["HSE06 with spin–orbit coupling isn't set up here for magnets. The change that the coupling makes in r²SCAN+rVV10 would leave a gap of 2.75 eV, but what it does to this partly filled shell there needn't hold in HSE06.", "The remaining notes are on the crystal's structure and ground state.", "The ground state's moments on plutonium are the spins alone, without the orbital moments that spin–orbit coupling brings. The real moments on plutonium, and their order, may be quite different, or they may vanish."]}, "run_times": {"this_property": ["HSE06 single point with band energies, 2 runs (18 atoms, 18 k-points, bands at 4 k-points, spin-polarised): 4.2 to 5.2 min each on 16 vCPUs (AMD EPYC).", "PBEsol+U single point, 2 runs (18 atoms, 9 k-points, spin-polarised): 6 to 22 s each on 4 vCPUs (AMD EPYC).", "PBEsol+U single point (18 atoms, 9 k-points, spin-polarised): 23 s on 16 vCPUs (AMD EPYC).", "PBEsol+U search for the lowest filling of the orbitals (18 atoms, 9 k-points, spin-polarised, light settings): 42 s on 4 vCPUs (AMD EPYC).", "Together these used 2.7 vCPU-hours."]}}